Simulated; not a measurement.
{"formula": "Sc2Ni2Au", "space_group": "P4/mbm", "property": "Bader charges", "method": {"name": "r²SCAN, with Bader's analysis of the density", "program": "our DFT code", "known_error": "In our tests on over 100 crystals, our DFT code's and VASP's mean charges of an element differed by 0.01 e in the median, and by about 0.3 e at most, in perchlorates, where our DFT code's match a calculation with all the electrons."}, "notes": ["A Bader charge is not an oxidation state: in a salt it's usually smaller, and in an alloy it also counts how the atoms share the space.", "Our own script averages the atoms' charges, and gives any maximum of the density on a bond between two like atoms of a non-metal or metalloid to those atoms.", "Electrons between the atoms, as in an electride, count as an atom's unless the density has a maximum there.", "The values leave out spin–orbit coupling."], "values": {"mean_charges_e": {"Sc": 1.58, "Ni": -0.98, "Au": -1.19}, "mean_basin_volumes_Å3": {"Sc": 10.5, "Ni": 17.1, "Au": 24.7}}, "structure": {"cell": {"a": 6.912, "c": 3.344}, "sites": [["Sc", "4g", 0.1747, 0.6747, 0], ["Ni", "4h", 0.3767, 0.8767, 0.5], ["Au", "2b", 0, 0, 0.5]], "relaxed_in": "r²SCAN", "starting_structure": "a calculated one from the Alexandria database"}, "ground_state": {"method": "r²SCAN", "program": "our DFT code", "energy_above_hull_meV_per_atom": 53, "magnetic_order": "none"}, "run_times": {"this_property": ["Our DFT code, r²SCAN single point with Bader charges (10 atoms, 500 k-points): 30 s on 4 vCPUs (AMD EPYC)."]}}